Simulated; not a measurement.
{"formula": "Rb2Co(SO4)2·6H2O", "space_group": "P2_1/c", "property": "dielectric response", "method": {"name": "r²SCAN+U (U = 2.3 eV on Co) finite displacements for the vibrations and the Born charges, by forces and Berry phases, and HSE06 perturbation theory for the electronic permittivity, at 0 K, in its magnetic order", "program": "dft", "known_error": "In our tests of this method on magnetic insulators in which HSE06 gave a value, most of them with a U, the electronic permittivity was typically 5% from the measured one (12 crystals, whose mean errors reached 10%), and the static one typically 7% (15, many measured at room temperature, whose mean errors reached 21%), but no tested crystal was molecular or hydrogen-bonded."}, "notes": ["Perturbation theory here doesn't take r²SCAN with spin, so the electronic permittivity is HSE06's, on the same structure.", "Harmonic stretches of bonds to H lie several per cent above the real ones.", "Any group that turns in the real crystal, and would add to the static permittivity, is held here in one orientation.", "The indices and the reflectance, at normal incidence, hold well below the gap and above the vibrations, and the polarisability is by Clausius and Mossotti's relation. A single permittivity is a mean over directions, and the single index and the reflectance follow from the mean electronic permittivity. The principal indices are listed lowest first, and the birefringence is their spread.", "Tensors have x along a and y in the plane of a and b, and a Born tensor is that of the atom at its site's listed position, with a row for each direction of the field. An element's sites are numbered in the structure's order.", "The listed frequencies are harmonic, at Γ and transverse, with each degenerate set given once. Stability away from Γ wasn't calculated.", "The remaining notes are on the crystal's structure and ground state.", "In our tests on oxides, the gap in r²SCAN with a U missed measured ones by 0.5 eV on average, and was about as often too wide as too narrow.", "r²SCAN+U can choose the wrong magnetic order, or give one to a crystal that really has none."], "caution": "The crystal's structure or ground state is in some doubt; see the notes after the results.", "values": {"static_permittivity": 5.03, "electronic_permittivity": 2.2, "ionic_permittivity": 2.83, "refractive_index": 1.48, "principal_refractive_indices": [1.476, 1.483, 1.493], "birefringence": 0.018, "reflectance_below_the_gap": 0.038, "electronic_polarisability_Å3_per_formula_unit": 23.3, "static_permittivity_tensor": [[5.28, 0, -0.15], [0, 4.88, 0], [-0.15, 0, 4.93]], "electronic_permittivity_tensor": [[2.18, 0, -0.02], [0, 2.2, 0], [-0.02, 0, 2.23]], "born_charges_e": [{"site": "Rb", "mean": 1.23, "tensor": [[1.25, 0.03, 0.03], [0.01, 1.26, 0.07], [-0.01, 0.05, 1.16]]}, {"site": "Co", "mean": 2.06, "tensor": [[1.92, -0.11, 0.05], [-0.18, 2.12, -0.03], [-0.02, -0.01, 2.14]]}, {"site": "H1", "mean": 0.6, "tensor": [[0.39, 0.29, -0.09], [0.17, 1.11, -0.21], [-0.07, -0.19, 0.31]]}, {"site": "H2", "mean": 0.64, "tensor": [[0.37, -0.05, 0.13], [-0.02, 0.28, -0.04], [0.24, -0.21, 1.27]]}, {"site": "H3", "mean": 0.59, "tensor": [[0.81, -0.18, -0.42], [-0.16, 0.4, 0.1], [-0.37, 0.11, 0.55]]}, {"site": "H4", "mean": 0.62, "tensor": [[1.12, -0.11, 0.29], [0.06, 0.34, 0.01], [0.38, -0.07, 0.39]]}, {"site": "H5", "mean": 0.64, "tensor": [[0.29, 0.07, 0.06], [0.11, 1.22, 0.36], [0.07, 0.34, 0.43]]}, {"site": "H6", "mean": 0.64, "tensor": [[0.51, -0.08, -0.33], [-0.02, 0.29, -0.1], [-0.36, 0, 1.11]]}, {"site": "S", "mean": 3.36, "tensor": [[3.36, -0.15, 0.05], [-0.01, 3.32, 0.02], [-0.11, 0.06, 3.39]]}, {"site": "O1", "mean": -1.13, "tensor": [[-0.81, 0.03, 0.1], [0, -1.22, 0.06], [0.05, -0.02, -1.37]]}, {"site": "O2", "mean": -1.52, "tensor": [[-2.19, 0.45, 0.3], [0.4, -1.32, -0.07], [0.32, -0.1, -1.05]]}, {"site": "O3", "mean": -1.09, "tensor": [[-1.33, 0.04, -0.04], [-0.06, -0.95, -0.22], [-0.09, -0.18, -0.99]]}, {"site": "O4", "mean": -1.44, "tensor": [[-0.94, 0.04, 0.01], [0.03, -1.23, -0.5], [-0.03, -0.51, -2.15]]}, {"site": "O5", "mean": -1.14, "tensor": [[-1.09, -0.1, 0.11], [-0.18, -1.19, -0.12], [0.16, -0.19, -1.14]]}, {"site": "O6", "mean": -1.55, "tensor": [[-1.33, 0.17, -0.26], [0.18, -1.36, 0.54], [-0.27, 0.52, -1.98]]}, {"site": "O7", "mean": -1.46, "tensor": [[-1.36, -0.47, 0.04], [-0.48, -2.01, 0.1], [0.09, 0.16, -1.0]]}], "infrared_active_frequencies_cm-1": [38, 48, 49, 58, 64, 80, 81, 88, 90, 95, 97, 103, 120, 122, 124, 131, 142, 147, 154, 158, 160, 174, 178, 180, 183, 201, 204, 238, 240, 249, 258, 264, 270, 352, 355, 367, 369, 421, 421, 435, 440, 459, 470, 579, 589, 602, 604, 611, 614, 619, 622, 633, 639, 672, 679, 765, 767, 806, 810, 816, 827, 880, 886, 892, 897, 912, 912, 977, 977, 1076, 1081, 1098, 1103, 1129, 1137, 1636, 1637, 1669, 1669, 1685, 1687, 3329, 3330, 3344, 3345, 3367, 3370, 3374, 3380, 3430, 3442, 3469, 3473], "permittivity_that_each_adds": [0.02, 0.03, 0.0, 0.0, 0.08, 0.06, 0.27, 0.16, 0.01, 0.18, 0.03, 0.06, 0.06, 0.02, 0.2, 0.07, 0.17, 0.2, 0.01, 0.11, 0.01, 0.0, 0.0, 0.07, 0.04, 0.02, 0.04, 0.0, 0.07, 0.0, 0.0, 0.09, 0.02, 0.02, 0.01, 0.01, 0.01, 0.0, 0.02, 0.0, 0.0, 0.0, 0.0, 0.02, 0.0, 0.0, 0.0, 0.0, 0.02, 0.02, 0.05, 0.01, 0.01, 0.02, 0.01, 0.01, 0.04, 0.0, 0.02, 0.0, 0.02, 0.01, 0.0, 0.0, 0.01, 0.0, 0.0, 0.0, 0.0, 0.01, 0.07, 0.04, 0.05, 0.04, 0.01, 0.0, 0.0, 0.0, 0.0, 0.0, 0.0, 0.0, 0.01, 0.01, 0.0, 0.0, 0.01, 0.0, 0.01, 0.01, 0.0, 0.01, 0.0], "other_optical_frequencies_cm-1": [39, 51, 52, 56, 69, 78, 83, 96, 97, 104, 109, 118, 119, 129, 131, 134, 139, 148, 154, 168, 178, 179, 184, 230, 231, 243, 256, 269, 277, 305, 306, 321, 330, 395, 399, 439, 443, 457, 471, 587, 596, 604, 605, 612, 617, 624, 625, 645, 645, 664, 670, 760, 767, 803, 809, 825, 829, 867, 877, 892, 892, 898, 914, 978, 978, 1076, 1076, 1085, 1109, 1132, 1158, 1635, 1639, 1669, 1670, 1682, 1686, 3326, 3333, 3348, 3350, 3363, 3368, 3374, 3426, 3438, 3448, 3475, 3483], "highest_polar_longitudinal_frequency_cm-1": 3510}, "measured": ["Measured: refractive index 1.4859 (Tutton's salt, at 589 nm, least principal value).", "Measured: refractive index 1.5117 (single crystal, at 431 nm, greatest principal value).", "Measured: refractive index 1.5011 (single crystal, at 434 nm, middle principal value).", "Measured: size of the birefringence 0.0155 (monoclinic Tutton's salt, single crystal, at 589 nm)."], "structure": {"cell": {"a": 6.246, "b": 12.376, "c": 9.16, "beta": 105.53}, "sites": [["Rb", "4e", 0.3434, 0.1531, 0.6322], ["Co", "2a", 0, 0, 0], ["H", "4e", 0.0175, 0.6881, 0.649], ["H", "4e", 0.078, 0.5979, 0.7738], ["H", "4e", 0.0859, 0.1256, 0.2473], ["H", "4e", 0.3169, 0.0912, 0.2194], ["H", "4e", 0.3256, 0.644, 0.5259], ["H", "4e", 0.3372, 0.5622, 0.3985], ["S", "4e", 0.2734, 0.6369, 0.0952], ["O", "4e", 0.0168, 0.1134, 0.8286], ["O", "4e", 0.0605, 0.6752, 0.121], ["O", "4e", 0.1631, 0.1123, 0.1691], ["O", "4e", 0.2306, 0.5722, 0.9549], ["O", "4e", 0.2982, 0.5681, 0.4951], ["O", "4e", 0.3935, 0.5683, 0.2247], ["O", "4e", 0.4157, 0.7312, 0.0856]], "relaxed_in": "r²SCAN+U (U = 2.3 eV on Co)", "starting_structure": "a measured one from the Crystallography Open Database"}, "ground_state": {"method": "r²SCAN+U", "program": "dft", "energy_above_hull_meV_per_atom": 0, "magnetic_order": "ferromagnetic", "kind_of_order_is_decided_in_this_method": false}, "notes_on_the_results": {"notes": ["Of the 2.83 that the ions add to the mean permittivity, 0.27 comes from the vibration at 81 cm⁻¹ (kinetic energy 57% Rb, 27% O and 13% Co). The polar vibrations' mean frequency, weighted by what each adds and taken over inverse squares, is 126 cm⁻¹. That leaves out those under 64 cm⁻¹, which together add only 0.05.", "The lowest optical vibration's kinetic energy is 42% O, 31% Rb, 13% Co and 12% S, and the highest one's 94% H.", "The structure's symmetry forbids piezoelectricity.", "For comparison, the crystal was relaxed again and calculated wholly in PBEsol, with a U of 3.32 eV on Co. Its volume there is 0.8% smaller. Its gap on the k-mesh is then 3.44 eV. That gives a mean electronic permittivity of 2.38 and a static one of 5.42, with the lowest vibration at 38 cm⁻¹. That relaxation, and any run in PBEsol with phonons or Berry phases, count in this record's times, but not in its values.", "The remaining notes are on the crystal's structure and ground state.", "The magnetic order is undecided, since the lowest states are too close to rank with confidence."]}, "run_times": {"this_property": ["r²SCAN+U finite-difference Γ-point phonons with their ground state (62 atoms, 12 k-points, spin-polarised): 68 min on 16 vCPUs (Intel Xeon).", "r²SCAN+U single point with Berry-phase polarisation, 94 runs (62 atoms, 24 k-points, spin-polarised): 20 s to 1.8 min each on 16 vCPUs, summing to 1.9 h.", "HSE06 single point (62 atoms, 6 k-points, spin-polarised): 2.8 min on 16 vCPUs (Intel Xeon).", "HSE06 DFPT permittivity and Born charges with their ground state (62 atoms, 6 k-points, further k-points of its own for the field's response, spin-polarised): 12 min on 32 vCPUs (Intel Xeon).", "PBEsol+U single point, 3 runs (62 atoms, spin-polarised): from 19 s (12 k-points) to 52 s (63 k-points) on 16 vCPUs (Intel Xeon), summing to 1.7 min.", "PBEsol+U search for the lowest filling of the orbitals (62 atoms, 6 k-points, spin-polarised, light settings): 6.6 min on 4 vCPUs (Intel Xeon).", "PBEsol+U relaxation (62 atoms, 12 k-points, spin-polarised, 6 steps): 43 s on 16 vCPUs (Intel Xeon).", "PBEsol+U single point with band energies, 2 runs (62 atoms, 63 k-points, spin-polarised): 31 s (bands at 21 k-points) and 3.3 min (bands at 71 k-points) on 16 vCPUs.", "PBEsol+U DFPT Γ-point phonons, permittivity and Born charges with their ground state (62 atoms, 20 k-points, further k-points of its own for the field's response, spin-polarised): 47 min on 16 vCPUs (Intel Xeon).", "Together these used 71 vCPU-hours."]}}